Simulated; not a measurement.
{"formula": "CuHg2GaSe4", "space_group": "I-42m", "property": "optical response and colour of a metal", "method": {"name": "r²SCAN+rVV10", "program": "dft", "known_error": "In our tests on 21 metals, its reflectance near 633 nm missed the measured one by 4 percentage points in the median, but by 19 to 28 in copper, TiN and AuAl₂, and in an earlier test by 38 in VN."}, "notes": ["The spectrum is that of independent particles, without local fields or spin–orbit coupling. The free electrons' damping isn't calculated, but taken as 0.1 eV. The transitions between bands are smeared by 0.1 eV, and their lifetimes, which would smooth peaks and dips, are left out.", "A reflectance is a flat surface's at normal incidence, and the colour is that of its mirror reflection in daylight. They and ε are means over polarisations. The film is free-standing and has that mean ε, and the sunlight is AM1.5G. The sphere is far smaller than the wavelength, and a value for a range is a mean over photon energy.", "The remaining notes are on the crystal's structure and ground state.", "r²SCAN+rVV10 puts Cu's and Ag's filled d levels too high, so such a compound's gap is typically 0.6 to 1.1 eV too narrow, and can close."], "caution": "Some of these results are doubtful; see the notes after them.", "values": {"unscreened_plasma_energy_of_free_electrons_eV": null, "polarisation_of_plasmon_and_onset": "none, as they are those of the mean ε", "lowest_plasmon_eV": null, "interband_onset_eV": null, "reflectance_percent": {"450 nm": 27, "550 nm": 32, "633 nm": 36, "650 nm": 36}, "permittivity_at_633_nm": {"ε1": 10, "ε2": 9.3}, "interband_ε2": {"0.5 eV": 3.6, "0.75 eV": 3.2, "1 eV": 3.2, "1.25 eV": 3.3, "1.5 eV": 3.8, "2 eV": 9.2, "3 eV": 5.4, "5 eV": 7.5}, "colour_CIELAB": {"L*": 63, "a*": 2, "b*": 7, "C*": 8}, "sunlight_absorbed_by_an_opaque_piece_percent": 69, "daylight_through_a_10_nm_film_percent": 46, "width_of_hyperbolic_range_eV": 0.0, "absorption_of_a_small_sphere_in_water_um2_per_um3": {"400 to 700 nm": 11, "700 to 1350 nm": 2.3}, "mean_interband_ε2_from_800_to_2500_nm": 3.3}, "structure": {"cell": {"a": 5.789, "c": 11.952}, "sites": [["Cu", "2a", 0, 0, 0], ["Hg", "4d", 0, 0.5, 0.25], ["Ga", "2b", 0, 0, 0.5], ["Se", "8i", 0.2486, 0.2486, 0.1085]], "relaxed_in": "r²SCAN+rVV10", "starting_structure": "a calculated one, made by putting other elements into a structure from the Materials Project or the Crystallography Open Database and relaxing it with the learned potential PET-OMat"}, "ground_state": {"method": "r²SCAN+rVV10", "program": "dft", "energy_above_hull_meV_per_atom": 24, "magnetic_order": "none"}, "notes_on_the_results": {"notes": ["In this method it is a semimetal, whose few free carriers depend on how the Fermi level is smeared. Their plasma energy comes out about 0.1 eV (0.2 across c and 0.1 along c), which is too rough to count as a value, and the plasmon gets none either.", "Up to 8 eV, the mean ε₂ of the transitions between bands has local peaks of 9.2 at 2.0 eV, 7.3 at 3.9 eV, 9.6 at 4.8 eV and 7.9 at 6.5 eV. It is already over 1 at 0.3 eV, the lowest energy that is looked at, so no onset is given.", "The absorption of a small sphere of it in water has no strong, clear peak between 0.5 and 5 eV, but rises to 44 μm² per μm³ by 5 eV. The sphere's plasmon needs ε₁ near −3.5 and a small ε₂.", "From 6.40 eV to 6.99 eV, ε₁ is negative for one polarisation and positive for another, and that is the widest of several such stretches. But to count as hyperbolic it has to be larger in size than ε₂ in both, and no such range is 0.05 eV wide. Within that stretch it comes nearest at 6.64 eV, where ε is 1.2 + 8.1i across c and −0.97 + 6.9i along c."]}, "run_times": {"this_property": ["r²SCAN+rVV10 single point with independent-particle optics (8 atoms, 288 k-points, 56 empty bands): 21 min on 4 vCPUs (AMD EPYC)."]}}